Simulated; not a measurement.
{"formula": "NiRhGe2", "space_group": "Pmc2_1", "property": "relaxed structure and formation energy", "method": {"name": "r²SCAN", "program": "dft", "known_error": "On alloys and other crystals with few anions or none in our tests, it missed measured formation enthalpies by 0.05 eV per atom and volumes by 1.5% on average. Its competing phases and elements may have used one too. Put on one zero, their energies agreed within 0.13 meV per atom in nine of ten, but about one magnetic run in fifty ended in another state."}, "notes": ["A learned potential took the relaxation's first steps, and DFT finished it. No distortion of lower symmetry was looked for, except any that an order of spins or orbitals brings, so the crystal may be unstable against one.", "The hull is built from a list of measured and predicted phases of these elements, in the same method. Most of those were relaxed by a learned potential and then loosely by DFT, which in a few left the potential's cell as it was.", "In our tests the cohesive energies of 22 transition metals missed by 0.4 eV per atom on average, and a compound carries its elements' errors in proportion.", "The states at the Fermi level are averaged over about 0.1 eV.", "A label such as Ge1 counts that element's sites, in the structure's order.", "The formation energy is relative to ferromagnetic fcc Ni, fcc Rh and diamond Ge.", "Our list of phases has no other structure of this formula, so none was compared."], "values": {"formation_energy_eV_per_atom": -0.414, "energy_above_hull_meV_per_atom": 0, "cohesive_energy_eV_per_atom": 4.88, "band_gap_eV": 0.0, "states_at_fermi_level_per_eV_per_atom": 0.36, "unenhanced_sommerfeld_coefficient_mJ_per_K2_per_mol_of_atoms": 0.84, "density_g_per_cm3": 8.96, "volume_Å3_per_atom": 14.22, "magnetic_order": "none", "dimensions_of_bonding": 3, "is_polar": true, "nearest_neighbours_Å": {"Ni–Ge": 2.37, "Rh–Ge": 2.41}, "neighbours": {"Ni": "6 Ge at 2.37 to 2.50 Å, 2 Ni at 2.83 Å and 2 Rh at 2.91 Å", "Rh": "6 Ge at 2.41 to 2.61 Å, 2 Rh at 2.86 Å and 2 Ni at 2.91 Å", "Ge1": "2 Ni at 2.37 and 2.47 Å, 4 Rh (2 at 2.49 and 2 at 2.51 Å) and 2 Ge at 2.83 Å", "Ge2": "4 Ni (2 at 2.39 and 2 at 2.50 Å), 2 Rh at 2.41 and 2.61 Å and 2 Ge at 2.83 Å"}, "lowest_mixture_of_other_formulas": [{"formula": "NiRh3Ge4", "space_group": "Pm", "share_of_atoms": 0.5, "formation_energy_eV_per_atom": -0.488, "structure_is_from": "OQMD"}, {"formula": "Ni3RhGe4", "space_group": "Pm", "share_of_atoms": 0.5, "formation_energy_eV_per_atom": -0.34, "structure_is_from": "OQMD"}], "energy_above_that_mixture_meV_per_atom": 0}, "structure": {"cell": {"a": 3.37, "b": 6.106, "c": 5.529}, "sites": [["Ni", "2a", 0, 0.0514, 0], ["Rh", "2b", 0.5, 0.4401, 0.0053], ["Ge", "2a", 0, 0.3162, 0.3136], ["Ge", "2b", 0.5, 0.1665, 0.6901]], "relaxed_in": "r²SCAN", "before_relaxation": {"source": "a calculated one from the Open Quantum Materials Database", "space_group": "Pmc2_1", "cell": {"a": 3.355, "b": 6.188, "c": 5.633}, "sites": [["Ni", "2a", 0, 0.0527, 0], ["Rh", "2b", 0.5, 0.4381, 0.0063], ["Ge", "2a", 0, 0.314, 0.3136], ["Ge", "2b", 0.5, 0.1676, 0.6909]]}}, "notes_on_the_results": {"notes": ["The relaxed crystal is itself among the listed phases, one from OQMD.", "No lower state came from starting with parallel or opposed spins."]}, "run_times": {"relaxation_and_ground_state": ["The learned potential PET-OMat, first guess at the structure, which DFT may not use (8 atoms): 11 s on 4 vCPUs (AMD EPYC).", "r²SCAN single point, 9 runs (8 atoms): from 12 s (320 k-points, light settings) to 31 s (770 k-points) on 4 vCPUs (AMD EPYC), summing to 3.4 min.", "r²SCAN single point, 4 runs (16 atoms, spin-polarised, light settings): from 22 s (160 k-points) to 30 s (189 k-points) on 16 vCPUs, summing to 1.7 min.", "r²SCAN relaxation (8 atoms, 320 k-points, 7 steps): 16 s on 16 vCPUs (AMD EPYC).", "r²SCAN single point with band energies (8 atoms, 400 k-points, bands at 325 k-points): 16 s on 16 vCPUs (AMD EPYC).", "Together these used 50 vCPU-minutes."]}}